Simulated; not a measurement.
{"property": "core-level binding energies and their shifts (XPS)", "surface": "bare Mo(110)", "species": "SiH3(NMe2) ((dimethylamino)silane), after a reaction on the surface. It is split into C2H6NSi (bonded to the surface's Mo) and 3 × H (bonded to the surface's Mo). Within the adsorbate 3 Si–H bonds opened.", "structure_from": "r²SCAN+rVV10 in our DFT code relaxed it, after a search with a learned potential. That search was for the whole adsorbate and met this product on the way, so other products may lie lower, and the barrier to it wasn't calculated. In that functional it lies at -4.09 eV from the clean slab and the free adsorbate.", "series": ["Core levels of the products of the adsorption of the dimethylaminosilanes on bare Mo(110), changing the number of amino groups", "Core levels of the products of the adsorption of the monoaminosilanes on bare Mo(110), changing the amino group", "Core levels of the products of the adsorption of SiH3(NMe2) on the close-packed faces of bare metals, changing the metal", "Core levels of the products of the adsorption of SiH3(NMe2) on the metals, nitrides and oxides that meet in selective deposition, changing the surface"], "slab": "The slab was cut from the bulk crystal, with 4 atomic layers. The lowest 2 are held at the bulk's places. Here its cell has 64 Mo, Si, 9 H, 2 C and N in all, on 1.12 nm², which makes 0.89 of the added species per nm².", "definition": "A binding energy is the energy that takes one electron out of that atom's core shell, with the other electrons relaxed and the nuclei held, as in the main line of an X-ray photoelectron spectrum (XPS). It counts from the Fermi level. For a shift from a gas, the clean face's work function is added. A shift is this line less the other, so that a positive one is a higher binding energy. Its initial-state part is the change in the depth of the shell's Kohn–Sham level without a hole, and its final-state part is the rest, which is negative where the hole is better screened. Satellites, multiplets and vibrations are left out.", "method": "Plane-wave PAW DFT in VASP 6.6.1, in r²SCAN, RPBE and PBEsol, all on that one structure, with a cutoff of 450 eV, real-space projectors, Gaussian smearing of 0.15 eV, a Γ-centred 3×3 mesh, and the Coulomb kernel cut off across the vacuum. The PAW files are Mo_sv, Si_GW, H, C and N_GW. Each energy is the difference of two self-consistent total energies, with and without the hole (ΔSCF). The hole is spherical and has no spin, and the rest of the core is frozen. The runs have no spin. The electron goes to the Fermi level. Our own classical correction, for a charge and its mirror image with the calculated dipole, takes out the repulsion of the hole's periodic images. Charges are Bader's, from critic2, and count the hole's own. They're only a rough guide to a shift, since a hole makes its atom's basin swell, and the border between two atoms of one element moves easily. So a species' gain of Bader electrons overstates what the hole draws from the slab, most of all where its atom is bonded to the surface. A bond here is a distance within about 0.4 Å of the sum of two covalent radii. For H that is 0.3 Å, so a line's fragment may be named without an H that bridges to the surface.", "scale": "The calculation gives only differences, so each functional is made to match one measured line of each element, which no shift depends on: Si 2p3/2 at 107.1 eV in SiH4 gas (our estimate from the 107.3 eV that Ozaki et al., 2016 give for Si 2p, which we take for the doublet's centre); N 1s at 405.52 eV in NH3 gas (as given by Jana and Herbert, 2023); C 1s at 290.84 eV in CH4 gas (as given by Wang and Chong, 2025); Mo 3d5/2 at 227.9 eV from the Fermi level in molybdenum (as given by the X-Ray Data Booklet).", "known_errors": "Our lab check was on faces of metals, clean and with atoms or small molecules. r²SCAN missed 19 measured shifts of the substrate's own top atoms by 0.07 eV on average, or 20% of their mean size (RPBE by 0.06 eV and PBEsol by 0.06 eV), and by 0.1 at most, and had the right sign in 15 of the 15 of 0.2 eV or more. It missed 34 binding energies by 0.20 eV on average, or 0.05% (RPBE by 0.26 eV and PBEsol by 0.27 eV), and by 0.7 at most. In a change of those from one species or surface to another it missed by 0.29 eV, or 23% of the changes' mean size. That met our own marks. It had no case like this one, with such a species on this sort of substrate, so these values' errors may be larger. On the molecules by which we chose the PAW files, r²SCAN's shifts differed on average from those of all-electron PySCF, whose whole core relaxes, by 0.18 eV for Si (7%; 6 molecules; 0.11 eV in the final-state part alone), 0.04 eV for N (1%; 8 molecules; 0.02 eV in the final-state part alone), 0.05 eV for C (1%; 10 molecules; 0.03 eV in the final-state part alone) and 0.17 eV for Mo (3%; 4 molecules; 0.04 eV in the final-state part alone). In tests on Al, Cu or Ru, a line moved by 0.02 eV on average and 0.07 at most with the holes twice as far apart, at the same coverage (6 holes, in PBEsol); by 0.01 eV on average and 0.02 at most with a finer k-mesh (6 holes, in PBEsol); by 0.04 eV on average and 0.14 at most with a cutoff of 600 eV and exact projectors (6 holes, in r²SCAN). At the top of a tall species the holes' distance moved one by 0.11 eV. No thicker slab of a metal was tested. No shift of a surface species from a free molecule was checked against measurements, and such a one also has the error of the face's vacuum level. The lines are for this coverage, and include the field of the species in the other cells. In three PBEsol tests outside metals, a quarter of the coverage moved a line by 0.14 to 0.37 eV, or 14 to 27% of the species' change to the vacuum level. A line also depends on its structure: bonds 0.02 Å shorter moved one molecule's Hf 4f by 0.22 eV.", "substrate": {"about": "Its own lines are of a hole in a supercell of 64 atoms of the bulk crystal, at the slab's calculated lattice. The scales' crystals have lattices of their own, so even a pure metal's line can differ a little from the one that sets its scale.", "binding_energy_eV": {"Mo 3d5/2": {"r²SCAN": 227.9, "RPBE": 227.9, "PBEsol": 227.9}}, "clean_face's_work_function_eV": {"r²SCAN": 4.63, "RPBE": 4.45, "PBEsol": 4.74}, "work_function_with_the_species_in_r²SCAN_eV": 4.02}, "lines": [{"line": "Si 2p3/2", "atom": "Si1", "which_is": "Si in C2H6NSi, bonded to N, and to 3 Mo of the surface", "atoms_like_it_with_itself": 1, "bond_lengths_ang": {"N": [1.7], "surface Mo": [2.47, 2.47, 2.57]}, "height_over_the_clean_face's_outermost_heavy_atom_ang": 1.8, "binding_energy_eV": {"r²SCAN": 99.08, "RPBE": 99.16, "PBEsol": 99.27}, "shifts": [{"from": "free SiH3(NMe2)'s Si bonded to 3 H and N", "eV": {"r²SCAN": -2.99, "RPBE": -3.06, "PBEsol": -2.67}, "initial-state_part_in_r²SCAN_eV": 0.74, "final-state_part_in_r²SCAN_eV": -3.73}], "in_r²SCAN": {"bader_charge_without_and_with_the_hole_e": [0.66, 0.14], "species'_gain_of_bader_electrons_with_the_hole": 1.36, "correction_for_the_hole's_images_already_included_eV": 0.0}}, {"line": "N 1s", "atom": "N2", "which_is": "N in C2H6NSi, bonded to 2 C and Si", "atoms_like_it_with_itself": 1, "bond_lengths_ang": {"C": [1.45, 1.45], "Si": [1.7]}, "height_over_the_clean_face's_outermost_heavy_atom_ang": 3.5, "binding_energy_eV": {"r²SCAN": 398.34, "RPBE": 398.38, "PBEsol": 398.48}, "shifts": [{"from": "free SiH3(NMe2)'s N bonded to 2 C and Si", "eV": {"r²SCAN": -1.37, "RPBE": -1.49, "PBEsol": -1.29}, "initial-state_part_in_r²SCAN_eV": 1.16, "final-state_part_in_r²SCAN_eV": -2.53}], "in_r²SCAN": {"bader_charge_without_and_with_the_hole_e": [-1.59, -1.35], "species'_gain_of_bader_electrons_with_the_hole": 0.76, "correction_for_the_hole's_images_already_included_eV": -0.1}}, {"line": "C 1s", "atom": "C3", "which_is": "C in C2H6NSi, bonded to 3 H and N", "atoms_like_it_with_itself": 2, "bond_lengths_ang": {"H": [1.09, 1.1, 1.1], "N": [1.45]}, "height_over_the_clean_face's_outermost_heavy_atom_ang": 4.3, "doubt": "With a hole in every cell the work function is under 2 eV, so the species probably draws too many electrons. In one such test, putting the holes twice as far apart cut those by 30%, and the line by 0.11 eV. The hole draws much of an electron from the slab, although it lies over 4 Å above the surface. That state may be weak in a spectrum, whose main line would then lie higher.", "binding_energy_eV": {"r²SCAN": 285.81, "RPBE": 285.82, "PBEsol": 285.74}, "shifts": [{"from": "free SiH3(NMe2)'s C bonded to 3 H and N", "eV": {"r²SCAN": -1.11, "RPBE": -1.21, "PBEsol": -1.06}, "initial-state_part_in_r²SCAN_eV": 0.69, "final-state_part_in_r²SCAN_eV": -1.8}], "in_r²SCAN": {"bader_charge_without_and_with_the_hole_e": [0.41, -0.73], "species'_gain_of_bader_electrons_with_the_hole": 0.6, "correction_for_the_hole's_images_already_included_eV": -0.18}}, {"line": "Mo 3d5/2", "atom": "Mo4", "which_is": "surface Mo bonded to H and 10 Mo, and to Si of the species", "atoms_like_it_with_itself": 3, "bond_lengths_ang": {"H": [1.9], "Mo": "2.68 to 3.28", "species Si": [2.47]}, "height_over_the_clean_face's_outermost_heavy_atom_ang": 0.0, "binding_energy_eV": {"r²SCAN": 227.66, "RPBE": 227.65, "PBEsol": 227.64}, "shifts": [{"from": "the substrate's own line", "eV": {"r²SCAN": -0.24, "RPBE": -0.25, "PBEsol": -0.26}, "initial-state_part_in_r²SCAN_eV": -0.22, "final-state_part_in_r²SCAN_eV": -0.02}], "in_r²SCAN": {"bader_charge_without_and_with_the_hole_e": [0.11, -0.38], "range_of_the_like_atoms'_initial-state_shifts_from_this_one_eV": [0.0, 0.15], "correction_for_the_hole's_images_already_included_eV": 0.0}}, {"line": "Mo 3d5/2", "atom": "Mo5", "which_is": "surface Mo bonded to 2 H and 10 Mo", "atoms_like_it_with_itself": 1, "bond_lengths_ang": {"H": [2.12, 2.12], "Mo": "2.72 to 3.16"}, "height_over_the_clean_face's_outermost_heavy_atom_ang": 0.1, "binding_energy_eV": {"r²SCAN": 227.88, "RPBE": 227.84, "PBEsol": 227.84}, "shifts": [{"from": "the substrate's own line", "eV": {"r²SCAN": -0.02, "RPBE": -0.05, "PBEsol": -0.05}, "initial-state_part_in_r²SCAN_eV": 0.17, "final-state_part_in_r²SCAN_eV": -0.19}], "in_r²SCAN": {"bader_charge_without_and_with_the_hole_e": [0.26, -0.17], "correction_for_the_hole's_images_already_included_eV": 0.0}}, {"line": "Mo 3d5/2", "atom": "Mo6", "which_is": "surface Mo bonded to H and 10 Mo", "atoms_like_it_with_itself": 4, "bond_lengths_ang": {"H": [1.98], "Mo": "2.66 to 3.16"}, "height_over_the_clean_face's_outermost_heavy_atom_ang": 0.0, "binding_energy_eV": {"r²SCAN": 227.73, "RPBE": 227.71, "PBEsol": 227.7}, "shifts": [{"from": "the substrate's own line", "eV": {"r²SCAN": -0.17, "RPBE": -0.19, "PBEsol": -0.19}, "initial-state_part_in_r²SCAN_eV": -0.05, "final-state_part_in_r²SCAN_eV": -0.12}], "in_r²SCAN": {"bader_charge_without_and_with_the_hole_e": [0.07, -0.37], "correction_for_the_hole's_images_already_included_eV": 0.0}}], "agreement_of_the_functionals": {"shifts_whose_sign_they_agree_on": 5, "shifts_whose_sign_they_disagree_on": 0, "other_shifts_within_0.1_eV_of_zero_in_one_or_more": 1, "their_mean_span": "0.14 eV, or 14% of the shifts' mean size"}, "clean_face's_top_atoms'_binding_energies_in_r²SCAN_eV": ["Mo bonded to 10 Mo, 0.0 Å deep: 227.71", "Mo bonded to 14 Mo, 2.1 Å deep: 228.03"], "structure": {"about": "In Å, with z along the outward normal. The atoms with lines are numbered, and the rest of the species and the slab's nearest atoms follow.", "cell_ang": [[10.891, 0.0, 0.0], [-3.63, 10.268, 0.0], [0.0, 0.0, 22.0]], "atoms": ["Si1 0.00 0.00 0.00", "N2 0.26 -0.18 1.67", "C3 -0.26 -1.30 2.42", "Mo4 -0.65 -1.55 -1.81", "Mo5 2.13 -1.51 -1.76", "Mo6 0.32 -4.09 -1.83", "C 1.15 0.69 2.42", "H 2.05 0.14 2.75", "H 0.65 1.08 3.30", "H 1.48 1.52 1.80", "H 0.55 -1.96 2.76", "H -0.80 -0.95 3.31", "H -0.95 -1.89 1.81", "H 0.59 -2.49 -0.70", "H 2.54 0.28 -0.70", "Mo 1.25 1.12 -1.81", "Mo -1.53 1.08 -1.75", "Mo 1.21 -2.78 -3.97", "Mo -0.60 -5.36 -3.99", "Mo -1.52 -2.81 -4.01", "Mo 1.21 -6.63 -1.82", "Mo -3.33 -1.49 -1.84", "Mo 0.30 -0.21 -3.98", "Mo 3.02 -0.21 -3.97", "Mo 3.04 -4.07 -1.85", "Mo 4.85 -1.51 -1.85", "Mo -2.44 -4.05 -1.86", "Mo 2.12 -5.34 -3.99", "Mo -2.42 -0.22 -3.98", "Mo 3.93 -2.78 -3.97", "Mo -1.54 -6.61 -1.87", "Mo 3.97 1.06 -1.83", "H -2.83 2.00 -0.68"]}, "run_times": ["the ground state of a slab in VASP, in PBEsol and then RPBE and then r²SCAN (77 atoms): 3,573 s on 16 vCPUs (Intel Xeon).", "a core hole of a slab in VASP, in PBEsol and then RPBE and then r²SCAN, 6 runs (77 atoms): 2,349 to 4,315 s each on 16 vCPUs (AMD EPYC, Intel Xeon)."]}